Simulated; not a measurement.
{"formula": "Tl2Nb6VCl18", "space_group": "R-3", "property": "electric field gradients and quadrupole couplings", "method": {"name": "r²SCAN+U (U = 1 eV on V)", "program": "dft", "known_error": "In our tests on 74 crystals, none a known magnet or with a U, 83 quadrupole couplings lay typically 10% from the measured ones, but small ones can be far off, and in four salts with nearly degenerate d orbitals Fe's Mössbauer splittings were mostly 1.6 to 3 times too large."}, "notes": ["The gradients are for atoms at rest. Vzz is the tensor's principal value of largest size. A coupling is the size of eQVzz/h, for the isotope's tabulated quadrupole moment Q (Stone, IAEA, INDC(NDS)-0833, 2021). A site's number counts its element's sites in the structure's order.", "Spin–orbit coupling is left out, which can move the gradients at and beside Tl. In our tests it moved some heavy elements' by next to nothing, and Bi's in Bi₂Se₃ by over half.", "We haven't compared a gradient at Tl with measurement, so the known error doesn't cover it.", "The gradients are those of the magnetic state, whose order, uneven filling of the orbitals or slight distortion can give a site a gradient or an asymmetry that the structure's symmetry forbids. Where it makes a site's atoms differ, the largest is given. An NQR line leaves out the hyperfine field of that order, which would split it.", "The remaining notes are on the crystal's structure and ground state.", "In our tests on five chlorides and bromides, the gap in r²SCAN with a U was up to 1.5 eV too narrow.", "r²SCAN+U can choose the wrong magnetic order, or give one to a crystal that really has none."], "caution": "Some of these results are doubtful; see the notes after them.", "structure": {"cell": {"a": 9.202, "c": 25.345}, "sites": [["Tl", "6c", 0, 0, 0.278], ["Nb", "18f", 0.0439, 0.2016, 0.547], ["V", "3a", 0, 0, 0], ["Cl", "18f", 0.029, 0.2409, 0.9419], ["Cl", "18f", 0.0482, 0.2442, 0.1675], ["Cl", "18f", 0.0508, 0.2364, 0.389]], "relaxed_in": "r²SCAN+U (U = 1 eV on V)", "starting_structure": "a measured one from the Crystallography Open Database"}, "values": {"sites": {"Tl": {"Vzz_1e21_V_per_m2": 0.29, "asymmetry": 0.0}, "Nb": {"Vzz_1e21_V_per_m2": -7.19, "asymmetry": 0.03, "isotope": "93Nb", "quadrupole_coupling_size_MHz": 55.6, "highest_NQR_line_MHz": 9.27}, "V": {"Vzz_1e21_V_per_m2": -0.147, "asymmetry": 0.0, "isotope": "51V", "quadrupole_coupling_size_MHz": 0.185, "highest_NQR_line_MHz": 0.04}, "Cl1": {"Vzz_1e21_V_per_m2": 11.8, "asymmetry": 0.63, "Vzz_axis": "at 29° to its shortest bond (to V)", "isotope": "35Cl", "quadrupole_coupling_size_MHz": 23.3, "highest_NQR_line_MHz": 12.4}, "Cl2": {"Vzz_1e21_V_per_m2": -8.2, "asymmetry": 0.61, "Vzz_axis": "at 85° to its shortest bond (to Nb)", "isotope": "35Cl", "quadrupole_coupling_size_MHz": 16.2, "highest_NQR_line_MHz": 8.59}, "Cl3": {"Vzz_1e21_V_per_m2": -6.58, "asymmetry": 0.82, "Vzz_axis": "at 88° to its shortest bond (to Nb)", "isotope": "35Cl", "quadrupole_coupling_size_MHz": 13.0, "highest_NQR_line_MHz": 7.19}}}, "ground_state": {"method": "r²SCAN+U", "program": "dft", "energy_above_hull_meV_per_atom": 2, "magnetic_order": "ferromagnetic", "kind_of_order_is_decided_in_this_method": false}, "notes_on_the_results": {"notes": ["By Löwdin's projections, Cl1's p orbital along the axis of Vzz holds 1.73 electrons, and the two across it 1.91 each on average; Cl2's p orbital along the axis of Vzz holds 1.86 electrons, and the two across it 1.72 each on average; Cl3's p orbital along the axis of Vzz holds 1.84 electrons, and the two across it 1.72 each on average. These counts move charge from anions to cations, so they compare only between sites with like neighbours, and to about 0.03 electron. In our tests an imbalance of under 0.2 electron followed the gradient poorly.", "Where the asymmetry is near 1, Vzz's sign and axis say little.", "The remaining notes are on the crystal's structure and ground state.", "The magnetic order is undecided, since the lowest states are too close to rank with confidence. The spins lie 9.2 Å or more apart and hardly couple, so they would be paramagnetic at all but the lowest temperatures."]}, "run_times": {"this_property": ["r²SCAN+U single point with electric field gradients (27 atoms, 4×4×4 k-mesh, spin-polarised): 46 s on 16 vCPUs (AMD EPYC).", "r²SCAN+U single point (27 atoms, 4×4×4 k-mesh, spin-polarised): 59 s on 16 vCPUs (AMD EPYC).", "Together these used 28 vCPU-minutes."]}}